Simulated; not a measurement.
{"fragment": "CH3CHCH2N(CH3)CH3", "formula": "C5H12N", "face": "θ-CuAl₂(001)", "about": "Part of a network of reactions for the thermal atomic layer deposition of CuAl2 on itself. The slab was cut from the crystal at rev-vdW-DF2's lattice (a = 6.044, c = 4.870 Å), and is 7.1 Å thick, with its lowest 55% of atoms held and Al outermost. In rev-vdW-DF2 it had the lowest surface energy of 29 endings of 9 low-index faces that aren't polar, each in its smallest cell, at chemical potentials midway between those of the film's equilibria with its two neighbouring solids. In rev-vdW-DF2's tests of this slab with Cl, CO and an adatom, a finer k-mesh than the energies' moved an energy of adsorption by up to 0.07 eV (5.8%), a wider cell (where the site was the same) by 0.02 eV (1.8%), and more held layers by 0.10 eV (8.0%), where the percentages are of those energies' mean size. The film is taken to be this form of the crystal, though it may grow in another, or be amorphous.", "method": "Plane-wave PAW DFT. rev-vdW-DF2 made the structures and vibrations, from starts that learned potentials proposed, and r²SCAN+rVV10, optB88-vdW and RPBE are single points on those structures. optB88-vdW is close kin to rev-vdW-DF2, so their agreement shows little, and RPBE has no dispersion, so it binds large fragments too weakly. A star marks what is adsorbed. Each fragment is alone in its cell on a clean face, where a film that grows is crowded and rough. Energies are electronic, with no zero-point energy unless they say so. The slab is Al64Cu24, with its lowest 48 atoms held, in a cell of 1.46 nm² by 25 Å, with a dipole correction. Its k-mesh is 3×3 for structures and 3×3 for energies, which are extrapolated from a Gaussian smearing of 0.2 eV. Each energy had a search for lower electronic states. rev-vdW-DF2's also tested for a magnet, and the other methods have spin only where it found one. Free molecules and solids were relaxed in rev-vdW-DF2 too, in cells and meshes of their own, and each method has one cutoff for them and the slab. Atoms count as bonded within 1.22 times the sum of their covalent radii plus 0.1 Å, and hollows of different stacking aren't told apart. Wavenumbers are with the slab held still, so by the reduced mass the stretch of a bond to one of its atoms is too low, by up to about half where that atom is much the lighter.", "search": "The learned potential PET-MAD relaxed 112 starts, which were made by docking it at random sites. It then tried 96 changes to the lowest. Another learned potential relaxed 144 more starts. DFT relaxed 4 of the proposed structures.", "known_errors": ["Against 9 binding energies of H, O and small molecules on Ru, Rh and Ir, derived from measurements, the mean absolute error was 0.33 eV (29% of the mean size) in rev-vdW-DF2, 0.49 (43%) in r²SCAN+rVV10, 0.33 (29%) in optB88-vdW and 0.29 (25%) in RPBE. In rev-vdW-DF2, all of them were too strong. RPBE's error is mostly that of NH₃ and two alkanes, which it binds too weakly or not at all. In rev-vdW-DF2, 7 differences between them of over 0.2 eV (0.61 on average) were 25% off, and 100% had the right sign. So rev-vdW-DF2 missed our pass mark (0.2 eV and 25%, with differences under 50% off and 85% right in sign). Trends between faces are barely tested. No measured case had a halogen, a precursor or a large ligand, or was on Mo or a compound.", "A random 75 early fragments were searched again, about three times as hard and from another seed. In rev-vdW-DF2 that found a state over 0.1 eV lower (3% of a mean formation energy) in 6 of them, by at most 0.8 eV. The larger ones among them had had about 50 to 65 starts on PET-MAD, where later ones have 112."], "first_starts_that_became_something_else_on_PET-MAD": {"CH3CHCH2* + N(CH3)2*": 14, "CH3CHCHN(CH3)CH3* + H*": 3, "CH3N(CH3)CH2CHCH2* + H*": 3}, "formation_energy_eV": {"reaction": "5 CH4(g) + NH3(g) → CH3CHCH2N(CH3)CH3* + 5.5 H2(g)", "rev-vdW-DF2": 2.89, "r²SCAN+rVV10": 3.35, "optB88-vdW": 2.76, "RPBE": 4.87, "range": "2.11 eV, 61% of their mean size (0.59 eV without RPBE)", "signs": "agree"}, "in_rev-vdW-DF2": {"bonded": "C to 1 Al; N to 1 Al", "bonds_to_the_slab_Å": {"C5–Al(s)": [2.05], "N10–Al(s)": [2.15]}, "own_bonds_Å": {"C1–C5": 1.53, "C5–C7": 1.52, "C7–N10": 1.5, "N10–C11": 1.49, "N10–C15": 1.49}, "bader_charge_e": -0.83, "bader_charges_e": {"C1": 0.02, "C5": -0.55, "C7": 0.27, "N10": -1.11, "C11": 0.28, "C15": 0.28}, "work_function_eV": {"clean": 4.06, "with_it": 3.42}, "largest_move_of_a_slab_atom_Å": 0.53, "poses_and_their_eV_above_it_on_the_structures_mesh": [["C to 1 Al; N to 1 Al", 0.0], ["C to 1 Al; N to 1 Al", 0.02], ["C to 1 Al; N to 1 Al", 0.11]], "structure_Å": "C1 0.00 0.00 3.07; H2 -1.02 0.28 2.78; H3 0.06 0.05 4.17; H4 0.14 -1.06 2.78; C5 1.04 0.91 2.40; H6 0.81 1.95 2.68; C7 2.41 0.52 2.93; H8 2.43 0.55 4.04; H9 2.64 -0.52 2.63; N10 3.58 1.36 2.47; C11 4.81 0.76 3.03; H12 5.68 1.37 2.74; H13 4.94 -0.26 2.64; H14 4.75 0.72 4.13; C15 3.44 2.73 3.01; H16 3.34 2.69 4.11; H17 4.32 3.32 2.74; H18 2.55 3.22 2.58; Al(s) 0.95 0.77 0.36; Al(s) 3.87 1.48 0.35"}, "run_times": ["a search for a fragment's poses with the learned potential PET-MAD (106 atoms): 870 s on 16 vCPUs (AMD EPYC).", "relaxations with a learned potential, and not DFT (106 atoms): 26 s on one shared H100.", "rev-vdW-DF2 relaxation of a slab, 5 runs (88 to 106 atoms): 45 to 199 s each on 16 vCPUs (AMD EPYC).", "rev-vdW-DF2 single point on a slab, with a search for lower electronic states, 3 runs (88 to 106 atoms): 29 to 472 s each on 16 vCPUs (AMD EPYC).", "r²SCAN+rVV10 single point on a slab, with a search for lower electronic states, 2 runs (88 to 106 atoms): 112 to 233 s each on 16 vCPUs (AMD EPYC, Intel Xeon).", "optB88-vdW single point on a slab, with a search for lower electronic states, 2 runs (88 to 106 atoms): 32 to 68 s each on 16 vCPUs (AMD EPYC).", "RPBE single point on a slab, with a search for lower electronic states, 2 runs (88 to 106 atoms): 33 to 34 s each on 16 vCPUs (AMD EPYC).", "rev-vdW-DF2 force constants of an adsorbate by finite differences in the DFT code, 3 runs (106 atoms): 855 to 991 s each on 16 vCPUs (AMD EPYC)."]}